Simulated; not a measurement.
{"formula": "Fe2Ga2S5", "space_group": "P6_3/mmc", "property": "thermal expansion", "method": {"name": "harmonic phonons by finite displacements in r²SCAN+rVV10", "program": "The DFT code for the forces and phonopy 4.13 for the interpolation, with our own scripts for the force constants and sums", "known_error": "This calculation's forces are unsound, so the errors that the method had in our tests don't apply to it."}, "notes": ["Its magnetic state has less symmetry than its space group, as has any distortion that comes with it, which can split modes, and where it makes two kinds of one named point, the softer is listed.", "The electrons are smeared by 0.15 eV, which weakens any anomaly that comes from the Fermi surface.", "The k-points can move a metal's low modes far: in our tests a denser mesh raised one by half in one metal, and made a large imaginary one real in another.", "r²SCAN can invent an imaginary mode in a magnetic metal: in our test it gave a stable ferromagnet (hcp Co) a large one, in two programs.", "The remaining notes are on the crystal's structure and ground state.", "Without a U, r²SCAN+rVV10 can turn an insulating sulfide or selenide with moments into a metal, as r²SCAN did GaV₄S₈ in our tests, though most such metals had no gap in HSE06 either.", "r²SCAN+rVV10 can give a metal moments that are too large, or that the real one lacks, and can choose the wrong order."], "caution": "Some of these results are doubtful; see the notes after them.", "values": {"mean_linear_expansion_at_300_K_1e-6_per_K": null}, "structure": {"cell": {"a": 3.638, "c": 29.57}, "sites": [["Fe", "4e", 0, 0, 0.2063], ["Ga", "4f", "1/3", "2/3", 0.5881], ["S", "2c", "1/3", "2/3", 0.25], ["S", "4f", "1/3", "2/3", 0.0537], ["S", "4f", "1/3", "2/3", 0.6624]], "relaxed_in": "r²SCAN+rVV10", "starting_structure": "a calculated one from the Materials Project"}, "ground_state": {"method": "r²SCAN+rVV10", "program": "dft", "energy_above_hull_meV_per_atom": 41, "magnetic_order": "antiferromagnetic", "kind_of_order_is_decided_in_this_method": false}, "notes_on_the_results": {"notes": ["No expansion was calculated, since the quasi-harmonic approximation needs every phonon to be real.", "Harmonic force constants are symmetric, but those from this crystal's frozen waves depart from that by up to 0.88 eV/Å², where under 0.01 is usual. So the waves' forces are unsound, perhaps because the electrons didn't keep one state as the atoms moved, and they don't show whether the crystal would distort. None of the spectrum's numbers counts as a value.", "The imaginary modes weren't calculated again with more k-points, although too few can make one where the bands are steep.", "There are imaginary modes at 4 of the 6 wavevectors that were calculated. The lowest calculated mode is 251i cm⁻¹ at Γ. It has 64% of its kinetic energy on Fe, 23% on S and 13% on Ga. Fe moves furthest.", "The remaining notes are on the crystal's structure and ground state.", "The magnetic order is undecided, since the states that were compared may fill their orbitals differently.", "In its magnetic order, a distortion strains the crystal by up to 0.9% and shifts atoms by up to 0.10 Å, which is averaged out in the structure that is given."]}, "run_times": {"this_property": ["r²SCAN+rVV10 single point, 74 runs (spin-polarised): from 74 s (36 atoms, 100 k-points) to 34 min (72 atoms, 50 k-points) on 16 vCPUs (AMD EPYC), summing to 19 h.", "phonopy, phonon spectrum and thermal properties from given force constants (18 atoms): 3 s on 4 vCPUs (AMD EPYC).", "phonopy, phonon density of states from given force constants (18 atoms): 2 s on 4 vCPUs (AMD EPYC).", "Together these used 308 vCPU-hours."]}}